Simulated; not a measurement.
{"property": "capture of carriers at a defect's level", "host": "4H-SiC", "formula": "SiC", "space_group": "P6_3mc", "defect": "Be on a site of Si next to Mg on a site of Si", "symbol": "Be_Si–Mg_Si", "level": "(0/-1)", "lies_on": "the hexagonal site of Si and the hexagonal site of Si", "series": ["Capture at the levels of Be_Si–Mg_Si in 4H-SiC", "Capture at the (0/-1) level of Be_Si in 4H-SiC, alone and with a neighbouring defect", "Capture at the (0/-1) level of Mg_Si in 4H-SiC, alone and with a neighbouring defect"], "method": "Every value is calculated by DFT, and not measured, in our plane-wave PAW DFT code. Each is under its method's name: the screened hybrid HSE06; DD-r²SCAN, which is r²SCAN with a share of 1/ε∞ = 0.151 of unscreened exact exchange; the middle-range hybrid HISS; or plain r²SCAN, whose gap is too narrow. The cell has 160 sites, on r²SCAN's lattice, with a shifted 2×2×2 k-mesh and smooth cutoffs centred on 390 eV (HSE06, DD-r²SCAN, HISS and r²SCAN). Each charge's start came from a search of many sites, shapes and spins in r²SCAN and HSE06, on an earlier build. HSE06 relaxed those starts. To find two states that a downhill path joins, one charge's structure is then given the other charge and relaxed. Each method relaxed both states at those spins, and followed each along the line through the minima, with closed shells kept unpolarised. Lower electronic states were searched for at both minima's structures, and not at the other points. The points take a looser SCF tolerance than the default, which moved a test's energy by under 0.2 meV. Where the carrier leaves its orbital on the defect, the difference of the two curves is extended as a straight line. Levels have Kumagai and Oba's correction (Phys. Rev. B 89, 195205), and count from that method's own band edges. The ions beyond the cell are added, as a second vibration that a point charge displaces, to the relaxation energies, Huang–Rhys factors, light, barriers and cross-sections. Cross-sections follow Alkauskas, Yan and Van de Walle (Phys. Rev. B 90, 075202), on each method's anharmonic curves. All take HSE06's electron–phonon coupling with the bands within 26 meV of the edge, uncorrected for the cell's charge, and a point charge's Sommerfeld factor at HSE06's harmonic mean mass. That analysis is by our own code. There is no spin–orbit coupling, dispersion term, vibrational entropy or narrowing of the gap by vibrations.", "lab_check": {"result": "This kind missed most of the marks that were set before it was compared with measurements. Only its levels passed. The figures are HSE06's, mostly for Si, Ge and GaN, and no gate oxide or silicon nitride was checked.", "levels": "Passed in HSE06 and DD-r²SCAN, and missed in the other two. 55 of 57 were found, and missed by 0.13 eV on average (10% of the gap), and by up to 0.67. DD-r²SCAN's missed by 0.13, HISS's by 0.18 and r²SCAN's by 0.28. Differences within a host missed by 0.14 eV, which is 90% of their mean size, though those over 0.2 eV had the right sign in 93% of pairs. The only three in oxides (Ga₂O₃ and ZnO) were all about 0.4 eV too shallow (34 to 71% of their depth). HSE06's gaps of GaN and AlN are 8% too narrow, and the other hybrids' 5 to 16% too wide. Oxides' gaps may be further off.", "relaxation_energies": "Missed. 20 were too large by 0.17 eV on average (53% of the measured mean), as an offset and not a factor, and the other hybrids' were larger still. In GaN about 0.07 eV of that comes from how the measured ones are defined. Changes within a host were good to 28%, and those over 0.1 eV had the right sign in 96% of pairs. Ten phonon energies were 37% too low, largely as they leave out the ions beyond the cell.", "light": "Missed. All 16 energies were too low, by 0.45 eV on average (17%; DD-r²SCAN's missed by 12% and HISS's by 11%) and by up to 1.3 in ZnO, though changes over 0.2 eV within a host all had the right sign. Ten widths in GaN were within 11% on average, but their order was unreliable.", "cross_sections": "Missed badly. 30 of 44 got a value. The 16 that release under three times their relaxation energy were off by a median factor of 10, and by up to 10⁵. The other 14 were off by a median factor of about 6,000, and by up to 10¹⁰ or more, nearly all too low, as were all 7 at attractive centres.", "barriers": "Missed. The cross-sections' own had a value for only 11, which missed by 0.02 eV on average, or as much as their size. Of the 16 classical barriers on the curves, 8 were under 0.1 eV, and the rest were 0.12 to 2.3 eV. So a high barrier or a small cross-section here doesn't show that the real capture is slow."}, "known_error": "A random sample, of 69 levels of 25 defects, was repeated in HSE06 in a cell about twice as large, at one k-point. In gaps over 2 eV the levels moved by 0.3% of the gap on average, the relaxation energies by 1.5% of their mean and the barriers by 5% of theirs. In narrower gaps those were 1.3%, 7% and 27%, the last mostly in a few cases. Cross-sections typically moved under twofold, but at worst by over 10⁵ (in Ge). By the later, fuller set of those repeats, about one in nine distances between the minima, and one in seven Huang–Rhys factors, moved by 10% or more. Searching 26 crossings in all coordinates changed their barriers by about 20% of their mean, and lowered 5 by over 0.1 eV. In a small cell, VASP's HSE06 repeated 172 sums of the two relaxation energies to 0.3% of their mean in the wider gaps, and to 0.5% in the narrower. In one more it ended in another electronic state, and was 55% higher. A barrier that rests on an extended curve is rough. Searching 61 defects again, with three times the random moves, found a lower state at 7 of their 183 stable charges (4%).", "definitions": "Q is the mass-weighted distance along the straight line from the higher charge's minimum (x = 0) to the lower's (x = 1). A charge's relaxation energy is its energy at the other's structure above its own minimum. Its phonon energy is from the cell's curvature along Q about that minimum, and its Huang–Rhys factor counts the phonons in its relaxation. A barrier on the curves is the least classical energy at which the two states meet, with the carrier at its band's edge. Tunnelling or a crossing off the line can make a real activation energy far lower, and a repulsive centre's field adds to it. Marcus's is (released − λ)²/4λ, for the mean relaxation energy λ, where the two are within twofold. A capture is inverted if it releases more than the final charge's relaxation energy. Light's energies are vertical ones, between the level and that band's edge. They're given where they lie in the gap and both charges keep the carrier on the defect, and don't show that it glows. A width is at half height, for a Gaussian. It takes one vibration along the line for all those in the cell, and so is narrower than they would give wherever soft and stiff ones both take part. A cross-section is for direct capture by many phonons alone, into one final structure, and is the coefficient over √(3kT/m), with the density-of-states mass. It leaves out capture through excited or hydrogen-like states, other vibrations, Auger capture and light, so a real one can be far larger. The carrier is taken to be in its band, though many oxides trap holes by themselves. A host's atom between the sites, with an empty site beside it, has sometimes just swung aside by about 1 Å, with its bonds whole. A small v is a vacancy.", "notes_with_values_in_HSE06_unless_they_name_another_method": ["Some of these results are doubtful; see the notes after them."], "band_gap_eV": {"HSE06": 3.14, "DD-r²SCAN": 3.5, "HISS": 3.68, "r²SCAN": 2.61}, "level_above_valence_band_eV": {"HSE06": 0.72, "DD-r²SCAN": 0.86, "HISS": 0.93, "r²SCAN": 0.43}, "distance_between_the_minima_u½Å": {"HSE06": 0.76, "DD-r²SCAN": 0.77, "HISS": 0.85, "r²SCAN": 0.58}, "longest_move_of_an_atom_Å": {"HSE06": 0.07, "DD-r²SCAN": 0.08, "HISS": 0.08, "r²SCAN": 0.05}, "part_of_each_relaxation_energy_from_ions_beyond_the_cell_eV": 0.09, "states": [{"charge": 0, "net_spin_μB": 2, "structure_in_HSE06": "One Mg lies on a 4-fold site of Si, with 4 C at 2.14 to 2.16 Å. One Be lies on a 4-fold site of Si, with 4 C at 1.79 to 2.16 Å. Those two atoms are 2.80 Å apart.", "relaxation_energy_eV": {"HSE06": 0.32, "DD-r²SCAN": 0.33, "HISS": 0.4, "r²SCAN": 0.21}, "phonon_energy_meV": {"HSE06": 58, "DD-r²SCAN": 58, "HISS": 61, "r²SCAN": 56}, "Huang_Rhys_factor": {"HSE06": 4.7, "DD-r²SCAN": 4.8, "HISS": 5.9, "r²SCAN": 2.8}}, {"charge": -1, "net_spin_μB": 1, "structure_in_HSE06": "One Mg lies on a 4-fold site of Si, with 4 C at 2.05 to 2.18 Å. One Be lies on a 4-fold site of Si, with 4 C at 1.78 to 2.15 Å. Those two atoms are 2.84 Å apart.", "relaxation_energy_eV": {"HSE06": 0.31, "DD-r²SCAN": 0.33, "HISS": 0.44, "r²SCAN": 0.2}, "phonon_energy_meV": {"HSE06": 63, "DD-r²SCAN": 64, "HISS": 66, "r²SCAN": 58}, "Huang_Rhys_factor": {"HSE06": 4.2, "DD-r²SCAN": 4.5, "HISS": 6.1, "r²SCAN": 2.7}}], "electron_capture": {"reaction": "Be_Si–Mg_Si(0) + e⁻ → Be_Si–Mg_Si(-1)", "centre": "neutral", "energy_released_eV": {"HSE06": 2.42, "DD-r²SCAN": 2.65, "HISS": 2.75, "r²SCAN": 2.17}, "barrier_rests_on_an_extended_curve_in": "HSE06, DD-r²SCAN, HISS and r²SCAN", "barrier_on_the_curves_eV": {"HSE06": "over 2.5", "DD-r²SCAN": "over 2.5", "HISS": "over 2.5", "r²SCAN": "over 2.5"}, "Marcus's_barrier_eV": {"HSE06": "over 2.5", "DD-r²SCAN": "over 2.5", "HISS": "over 2.5", "r²SCAN": "over 2.5"}, "emitted_light_eV": {"HSE06": 2.12, "DD-r²SCAN": 2.32, "HISS": 2.31, "r²SCAN": 1.97}, "its_width_at_0_K_eV": {"HISS": 0.41, "r²SCAN": 0.3}, "absorbed_light_that_frees_the_carrier_eV": {"HSE06": 2.74, "DD-r²SCAN": 2.97, "HISS": 3.15, "r²SCAN": 2.38}, "doubts_on_the_cross_section": "In HSE06 the capture releases over three times its relaxation energy, where one vibration gives far too little, and other routes usually take over. The coupling along the line is very weak, as it is where symmetry forbids it, so other vibrations, or a band just past the edge, may carry the capture.", "direct_multiphonon_cross_section_at_300_K_cm²": {"HSE06": "under 1e-24", "DD-r²SCAN": "under 1e-24", "HISS": "under 1e-24", "r²SCAN": "under 1e-24"}, "in_HSE06": {"coupling_eV_per_u½Å": 0.0035, "coupling_taken_at": "Be_Si–Mg_Si(-1)", "Sommerfeld_factor_at_300_K": 1.0}}, "hole_capture": {"reaction": "Be_Si–Mg_Si(-1) + h⁺ → Be_Si–Mg_Si(0)", "centre": "attractive", "energy_released_eV": {"HSE06": 0.72, "DD-r²SCAN": 0.86, "HISS": 0.93, "r²SCAN": 0.43}, "barrier_rests_on_an_extended_curve_in": "HSE06 and r²SCAN", "barrier_on_the_curves_eV": {"r²SCAN": 0.07}, "Marcus's_barrier_eV": {"HSE06": 0.13, "DD-r²SCAN": 0.21, "HISS": 0.15, "r²SCAN": 0.06}, "emitted_light_eV": {"HSE06": 0.4, "DD-r²SCAN": 0.53, "HISS": 0.53, "r²SCAN": 0.23}, "its_width_at_0_K_eV": {"DD-r²SCAN": 0.35, "HISS": 0.39}, "absorbed_light_that_frees_the_carrier_eV": {"HSE06": 1.03, "DD-r²SCAN": 1.19, "HISS": 1.37, "r²SCAN": 0.64}, "doubts_on_the_cross_section": "A value over 2.6e-14 cm² passes what s-wave scattering allows at 300 K, so it only shows that the capture is very fast.", "direct_multiphonon_cross_section_at_300_K_cm²": {"HSE06": 1.4e-14, "DD-r²SCAN": 3.3e-15, "HISS": 5.7e-15, "r²SCAN": 3.3e-14}, "its_range_among_the_hybrids_in_decades": 0.6, "in_HSE06": {"coupling_eV_per_u½Å": 0.16, "coupling_taken_at": "Be_Si–Mg_Si(-1)", "Sommerfeld_factor_at_300_K": 13.0, "coefficient_at_300_K_cm³_per_s": 1.3e-07, "cross_section_cm²": {"150 K": 2.3e-14, "450 K": 1.3e-14}, "its_activation_energy_near_300_K_eV": -0.01}}, "agreement_between_methods": {"the_level_lies": {"in the gap's lower half": "HSE06, DD-r²SCAN, HISS and r²SCAN"}, "the_lower_barrier_on_the_curves_is": {"the hole's": "HSE06, DD-r²SCAN, HISS and r²SCAN"}, "the_electron's_capture_is": {"inverted": "HSE06, DD-r²SCAN, HISS and r²SCAN"}, "the_hole's_capture_is": {"inverted": "HSE06, DD-r²SCAN, HISS and r²SCAN"}, "range_of_λ_among_the_hybrids_as_percent_of_its_mean": 31}, "atoms_in_HSE06": {"orbital_that_takes_the_carrier": "By Löwdin's projections at x = 0.5 and one k-point, which can make like atoms differ, it has 34% on C4 (mostly p), 24% on C6 (mostly p) and 6% on C8 (mostly p), and 6% on the half of the atoms that is furthest from the defect.", "bonds_and_near_distances_that_change_most_Å_from_0_to_-1": ["C4–Mg1 2.137 → 2.054", "C6–Mg1 2.162 → 2.104", "Si1–C4 1.874 → 1.825", "C1–Mg1 2.135 → 2.183", "C5–Mg1 2.145 → 2.181", "C6–Si3 1.857 → 1.820"], "columns": "atom | place at x = 0, in Å from the defect's middle | move to x = 1, in Å | moments at x = 0 and 1, in μB | Bader charges likewise", "nearest_atoms": ["Mg1 | 0.64 1.25 -0.06 | 0.03 0.03 -0.01 | 0.16 0.10 | 1.60 1.62", "Be1 | -0.64 -1.25 0.06 | 0.01 0.00 0.00 | -0.02 -0.01 | 1.65 1.65", "C1 | -1.11 0.26 -0.78 | -0.01 -0.01 0.00 | 0.30 0.24 | -2.35 -2.31", "C2 | 0.75 -2.17 -0.67 | 0.01 0.00 0.00 | -0.01 -0.01 | -2.88 -2.88", "C3 | -0.81 -1.27 1.87 | 0.00 0.00 0.00 | -0.02 -0.01 | -2.88 -2.88", "C4 | 2.47 0.40 -0.76 | -0.06 0.01 0.04 | 0.40 0.05 | -2.50 -2.85", "C5 | 0.72 1.40 2.08 | 0.00 0.00 0.03 | 0.41 0.45 | -2.49 -2.45", "C6 | 0.72 3.30 -0.73 | -0.03 -0.02 0.02 | 0.29 0.07 | -2.61 -2.81", "C7 | -2.44 -2.13 -0.74 | 0.02 0.02 0.00 | -0.28 -0.23 | -2.33 -2.36", "Si1 | 2.26 -1.32 -0.04 | 0.03 0.03 -0.03 | 0.03 0.00 | 2.85 2.87", "Si2 | 2.27 0.50 -2.61 | 0.01 -0.01 0.06 | 0.03 0.01 | 2.87 2.87", "Si3 | -0.82 4.06 -0.04 | 0.02 0.01 -0.02 | 0.03 0.00 | 2.85 2.87", "Si4 | 3.84 1.41 -0.04 | -0.04 -0.04 -0.02 | 0.03 0.01 | 2.86 2.86", "C8 | 3.83 -2.17 -0.68 | 0.00 -0.01 0.00 | 0.05 0.00 | -2.82 -2.87"]}, "curves_in_HSE06": {"columns": "x | Q in u½Å | the cell's energy in eV above its own minimum, of Be_Si–Mg_Si(0) | of Be_Si–Mg_Si(-1). Brackets mark a point that the curve leaves out, as one charge's electrons are changing their state there or before it, and a dash one that wasn't obtained.", "points": ["-3.42 | -2.60 | 2.596 | –", "-2.49 | -1.90 | 1.396 | –", "-1.62 | -1.23 | 0.596 | (0.968)", "-0.78 | -0.59 | 0.139 | (0.439)", "0.00 | 0.00 | 0.000 | (0.219)", "0.25 | 0.19 | 0.014 | 0.143", "0.50 | 0.38 | 0.058 | 0.066", "0.75 | 0.57 | 0.129 | 0.017", "1.00 | 0.76 | 0.229 | 0.000", "1.72 | 1.31 | (0.649) | 0.148", "2.45 | 1.87 | (1.210) | 0.608", "3.18 | 2.43 | – | 1.406", "3.95 | 3.01 | – | 2.604"]}, "host_crystal": {"primitive_cell_Å": ["3.0779 0.0000 0.0000", "-1.5390 2.6655 0.0000", "0.0000 0.0000 10.0772"], "supercell_matrix": [[0, 4, 0], [2, -1, -1], [-5, -2, 0]], "nearest_image_Å": 12.3, "means_over_directions_in_r²SCAN": {"optical_permittivity": 6.64, "static_permittivity": 10.0, "mean_longitudinal_optical_phonon_meV": 121}, "masses_of_one_band_and_valley_in_HSE06": {"electron": {"density_of_states": 0.35, "harmonic_mean": 0.34}, "hole": {"density_of_states": 1.6, "harmonic_mean": 0.68}}}, "notes_on_the_results": {"notes_with_values_in_HSE06_unless_they_name_another_method": ["This Be_Si–Mg_Si(-1) lies 0.04 eV above the lowest that was found at that charge. The level between the two charges' lowest states is at 0.68 eV from the valence band's edge.", "In the search for starts Be_Si–Mg_Si(-1) had another spin within 0.1 eV, so its spin is undecided.", "In HSE06 and DD-r²SCAN the carrier changes its orbital on the defect between the minima. The curves keep to one orbital, so barriers beyond that change are less sure."]}, "run_times": ["HSE06 relaxation and search for lower electronic states in our DFT code, 3 runs (160 atoms): 27 to 70 s each on one H100.", "HSE06 in our DFT code: both charges' relaxations, the points of both curves, and the searches for lower electronic states (160 atoms): 243 s on one H100.", "HSE06 relaxation of the perfect supercell, and band edges in the primitive cell, in our DFT code (160 atoms): 12 s on one H200.", "HSE06 electron–phonon couplings with the band edges in our DFT code (160 atoms): 164 s on one H100.", "DD-r²SCAN in our DFT code: both charges' relaxations, the points of both curves, and the searches for lower electronic states (160 atoms): 282 s on one H100.", "DD-r²SCAN relaxation of the perfect supercell, and band edges in the primitive cell, in our DFT code (160 atoms): 15 s on one H100.", "HISS in our DFT code: both charges' relaxations, the points of both curves, and the searches for lower electronic states (160 atoms): 278 s on one H100.", "HISS relaxation of the perfect supercell, and band edges in the primitive cell, in our DFT code (160 atoms): 33 s on one H200.", "r²SCAN in our DFT code: both charges' relaxations, the points of both curves, and the searches for lower electronic states (160 atoms): 1,236 s on 32 vCPUs (Intel Xeon 6975P-C).", "r²SCAN relaxation of the perfect supercell, and band edges in the primitive cell, in our DFT code (160 atoms): 17 s on 32 vCPUs (AMD EPYC)."]}